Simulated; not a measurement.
{"title": "Electromigration: the electrons' wind on dissolved Nb as it jumps into a vacancy of Ir", "method": "Plane-wave PAW DFT, at 570 eV with a Fermi–Dirac smearing of 0.1 eV and no spin–orbit coupling, in a cell of 64 sites at the cold lattice. r²SCAN relaxed this named jump's ends, from shaken starts, and its path, by a nudged elastic band of five images, and searched its start and top for lower electronic states. Other routes through the crystal weren't searched here. On a spline through that band, and with no further relaxation, 9 images (half of them by symmetry) gave self-consistent Hamiltonians on 5×5×5 k-points, which the program projected on s, p and d orbitals on 2×2×2. The highest energy is that of a parabola through the top three. The wind is from our own script, and not from that program. It sets each Hamiltonian into the infinite crystal, solves for the scattered waves at the Fermi level (broadened by 0.06 eV) to all orders, fills them as a current would with one relaxation time for all, and sums their work on the atom and its yielding neighbours. Between images it interpolates the Hamiltonians by a cubic, and takes more points of that wherever the force peaks. PBEsol, RPBE and LAK take the same path, scaled to each one's own volume of the crystal, and start from the same spin state. This is a jump in the bulk, whereas atoms in a thin line mostly move along its boundaries and faces. LAK's energies aren't given.", "our tests": "From cells of 64 sites to ones of 108 or 125, r²SCAN's K changed by 1 to 11% for the own atoms of Al, Cu and Mo, by 9 µΩ·cm (over half of a value near zero) for Rh's, and by 40% for Ni in NiAl. From about 100 sites to twice as many, it changed by 7% for that jump and by 4% for one of Al in CuAl2. Twice as many images changed it by 2% or less for Mn in Cu and Nb in Al3Nb, by 3 and 12 µΩ·cm (17% and nearly all, of values near zero) for Ir in IrAl and Rh in RhSi, and by 6 to 48% for Co in Cu, Rh, Ir, W and Co2Si, whose electronic state seems to switch on the way. A band of 11 images changed it by at most 5% in five crooked jumps, and twice the broadening raised Mo's by 11%. On unrelaxed jumps in PBEsol, a rough second route through the program's own linear response gave the force at the top within about 15% in Cu and Al and 35% in Mo. The single relaxation time is untested, and matters most where electrons and holes nearly cancel.", "lab check": "This method missed its lab check. Against 14 firmly measured effective charges times resistivities, nearly all in noble or simple metals, the main method had the wrong sign in 1 (sodium, whose cold cell distorted), and erred by a factor of 1.7 on average, with a wrong sign counted as tenfold. Against 14 less certain ones it had the wrong sign in 4, and the factor was 3.3. In transition metals its sign was wrong in 3 of 4. Most measurements include the direct force, and laboratories differ severalfold. We found none for Ru, Mo, Rh, Ir, W or a compound.", "host": {"formula": "Ir", "structure": "fcc", "space group": "Fm-3m (225)", "a, b and c in r²SCAN, Å": [3.846, 3.846, 3.846]}, "jump": {"sites": "from the Ir site to another", "length, Å": 2.72, "in units of a, b and c": [0.0, 0.5, 0.5]}, "result": {"about": "K is the current's work over the whole jump, divided by the jump's length, the charge e and the current density. It's negative where the atom is pushed along the electrons' flow, towards the anode, and K over the metal's resistivity is the wind's part of this jump's effective charge Z*. The field's direct force isn't in it. An element's measured Z* combines all the jumps that carry it through the crystal, and a solute's also has the flow of vacancies around it.", "the wind's coefficient K, in µΩ·cm, for a current along the jump": {"r²SCAN": 131, "PBEsol": 134, "RPBE": 135, "LAK": 132}, "K with the Fermi level 0.05 eV lower and higher, in r²SCAN": [132, 131], "direction": "As calculated, with the current along the jump, the wind pushes it against the electrons' flow in each method, and their range is 3% of their mean. K's real sign may be the opposite, since this method often had the wrong sign against the few, uncertain measurements in transition metals.", "the size of its mean force at 10 MA/cm², in r²SCAN, eV/µm": 0.13, "the highest energy over the start, with no current, eV": {"r²SCAN": 2.18, "PBEsol": 2.24, "RPBE": 2.06}, "rates": {"about": "The common logarithm of (kT/h) exp(−E/kT), per second, for this jump once the vacancy is there, with the highest energy as E. The prefactor is assumed, so it may be a power of ten or two off. In our tests, larger cells changed such barriers by up to 7%, or by up to about 2.5 powers of ten at 105 °C.", "105 °C": {"r²SCAN": -16.2, "PBEsol": -17.0, "RPBE": -14.6}, "400 °C": {"r²SCAN": -3.2, "PBEsol": -3.6, "RPBE": -2.3}}}, "along the path, in r²SCAN": {"the atom's progress along the jump at each image, Å": [0.08, 0.37, 0.68, 1.02, 1.36, 1.7, 2.04, 2.35, 2.64], "energy at each image, eV": [0.0, 0.28, 0.95, 1.76, 2.18, 1.76, 0.95, 0.28, 0.0], "K in each stretch between images, µΩ·cm": [204, 142, 78, 144, 145, 78, 142, 204], "its nearest atoms in r²SCAN, Å": {"at the start": ["4 Ir at 2.69", "2 Ir at 2.71", "4 Ir at 2.75", "1 Ir at 2.76"], "at the top": ["4 Ir at 2.51", "4 Ir at 2.97"]}, "the whole defect's resistivity, µΩ·cm per at.%": {"by our script, with Ziman's formula, along the jump": {"at the start": 5.56, "at the middle image": 6.68}}}, "series": ["The electrons' wind on dissolved Nb in conductors for wiring", "The electrons' wind on atoms that jump 2.72 Å into a vacancy of Ir"], "structures, in r²SCAN": {"crystal": {"primitive vectors, Å": [[0.0, 1.9228, 1.9228], [1.9228, 0.0, 1.9228], [1.9228, 1.9228, 0.0]], "atoms, Å": ["Ir 0 0 0"], "supercell, in primitive vectors": [[4, 0, 0], [0, 4, 0], [0, 0, 4]]}, "the jump's two sites, Å": [[0.0, 0.0, 0.0], [0.0, 1.9228, 1.9228]], "the atom and its nearest at the start, from its first site": ["Nb 0 0.058 0.058", "Ir 1.941 1.926 0.012", "Ir 1.941 0.011 1.926", "Ir -1.941 0.012 1.926", "Ir -1.941 1.926 0.012", "Ir -0.001 -1.901 1.929", "Ir 0 1.928 -1.901", "Ir 1.919 -1.914 0.005", "Ir -1.919 -1.914 0.003", "Ir -1.919 0.004 -1.914", "Ir 1.919 0.004 -1.913", "Ir 0 -1.892 -1.893", "Ir 0 0.012 3.821", "Ir 0 3.821 0.012", "Ir -3.844 0.001 0.001", "Ir 3.844 0.001 0.001", "Ir 0 -3.835 -0.002", "Ir 0 -0.002 -3.835"], "the atom and its nearest at the top, from its first site": ["Nb 0 0.961 0.961", "Ir 2.082 1.952 -0.028", "Ir -2.082 -0.029 1.951", "Ir 2.083 -0.029 1.952", "Ir -2.083 1.952 -0.029", "Ir -0.001 -1.856 1.887", "Ir 0 1.887 -1.857", "Ir 0 0.036 3.779", "Ir 0.001 3.779 0.036", "Ir -1.907 -1.887 -0.002", "Ir -1.907 -0.002 -1.886", "Ir 1.907 3.809 1.925", "Ir 1.907 1.925 3.808", "Ir -1.907 1.925 3.808", "Ir -1.907 3.809 1.924", "Ir 1.907 -0.002 -1.886", "Ir 1.907 -1.886 -0.001", "Ir 0 3.827 3.827", "Ir 0 -1.905 -1.904"]}, "run_times": ["r²SCAN relaxation of the perfect crystal (1 atoms): 4 s on 8 vCPUs (AMD EPYC).", "r²SCAN relaxations and nudged elastic band in the DFT code (63 atoms): 4,984 s on 16 vCPUs (Intel Xeon 6975P-C).", "r²SCAN single points along a jump, with their models in local orbitals, in the DFT code (63 atoms): 891 s on 16 vCPUs (AMD EPYC).", "PBEsol stresses of the perfect crystal, for its volume, in the DFT code (1 atoms): 7 s on 8 vCPUs (AMD EPYC).", "PBEsol single points along a jump, with their models in local orbitals, in the DFT code (63 atoms): 1,237 s on 16 vCPUs (Intel Xeon).", "RPBE stresses of the perfect crystal, for its volume, in the DFT code (1 atoms): 7 s on 8 vCPUs (AMD EPYC).", "RPBE single points along a jump, with their models in local orbitals, in the DFT code (63 atoms): 940 s on 16 vCPUs (Intel Xeon 6975P-C).", "LAK stresses of the perfect crystal, for its volume, in the DFT code (1 atoms): 8 s on 8 vCPUs (AMD EPYC).", "LAK single points along a jump, with their models in local orbitals, in the DFT code (63 atoms): 1,192 s on 16 vCPUs (Intel Xeon 6975P-C).", "r²SCAN residual resistivity in the DFT code (63 atoms): 199 s on 16 vCPUs (Intel Xeon)."]}